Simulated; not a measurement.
{"formula": "RaCeAgSe3", "space_group": "Cmcm", "property": "electric field gradients and quadrupole couplings", "method": {"name": "r²SCAN+rVV10", "program": "dft", "known_error": "In our tests on 74 crystals, none a known magnet or with a U, 83 quadrupole couplings lay typically 10% from the measured ones, but small ones can be far off, and in four salts with nearly degenerate d orbitals Fe's Mössbauer splittings were mostly 1.6 to 3 times too large."}, "notes": ["The gradients are for atoms at rest. Vzz is the tensor's principal value of largest size. A site's number counts its element's sites in the structure's order.", "Spin–orbit coupling is left out, which can move the gradients at and beside Ce. In our tests it moved some heavy elements' by next to nothing, and Bi's in Bi₂Se₃ by over half.", "We haven't compared a gradient at Ra with measurement, so the known error doesn't cover it.", "The gradients are those of the magnetic state, whose order, uneven filling of the orbitals or slight distortion can give a site a gradient or an asymmetry that the structure's symmetry forbids. Where it makes a site's atoms differ, the largest is given.", "The remaining notes are on the crystal's structure and ground state.", "Nearly all the compounds of Ra from which the hull is built are copies of like elements' compounds, so a missing competing phase is likelier than usual.", "r²SCAN leaves the 4f electron of trivalent Ce at the Fermi level, which can make an insulator a metal. A partly filled 4f shell has several states in r²SCAN, and a calculation can end in one that is up to 0.1 eV per atom above the lowest.", "r²SCAN+rVV10 can choose the wrong magnetic order, or give one to a crystal that really has none."], "caution": "The crystal's structure or ground state is in some doubt; see the notes after the results.", "values": {"sites": {"Ag": {"Vzz_1e21_V_per_m2": -2.66, "asymmetry": 0.55, "Vzz_axis": "along c"}, "Ra": {"Vzz_1e21_V_per_m2": -0.89, "asymmetry": 0.02}, "Ce": {"Vzz_1e21_V_per_m2": null}, "Se1": {"Vzz_1e21_V_per_m2": -10.8, "asymmetry": 0.63}, "Se2": {"Vzz_1e21_V_per_m2": 11.9, "asymmetry": 0.06}}}, "structure": {"cell": {"a": 4.397, "b": 14.412, "c": 11.019}, "sites": [["Ag", "4c", 0, 0.469, 0.25], ["Ra", "4c", 0, 0.7484, 0.25], ["Ce", "4a", 0, 0, 0], ["Se", "4c", 0, 0.0755, 0.25], ["Se", "8f", 0, 0.363, 0.0552]], "relaxed_in": "r²SCAN+rVV10", "starting_structure": "a guess, made by putting other elements into another crystal's structure, with its cell estimated from like compounds, by learned potentials and a fit to DFT's volumes"}, "ground_state": {"method": "r²SCAN+rVV10", "program": "dft", "energy_above_hull_meV_per_atom": 0, "magnetic_order": "antiferromagnetic", "kind_of_order_is_decided_in_this_method": false}, "notes_on_the_results": {"notes": ["In 10²¹ V/m², Vzz comes out as +2.86 (asymmetry 0.01) at Ce. That isn't given as a value, since the f shell may be partly filled, and this calculation can't be relied on for which of its orbitals are filled.", "By Löwdin's projections, Ag's d orbitals hold 9.84 electrons, and dxy + dx²−y² − (dxz + dyz)/2 − dz² is +0.01, with z along the axis of Vzz. These counts move charge from anions to cations, so they compare only between sites with like neighbours, and to about 0.03 electron. A positive imbalance makes Vzz more positive, but uneven p orbitals, which aren't counted, often outweigh it.", "The remaining notes are on the crystal's structure and ground state.", "The magnetic order is undecided, since the states that were compared may fill their orbitals differently.", "Beside the open 4f shell of trivalent Ce, the gap in r²SCAN+rVV10 usually opens at the 4f levels, and one of this size was typically a third of HSE06's in our tests."]}, "run_times": {"this_property": ["r²SCAN+rVV10 single point with electric field gradients (24 atoms, 60 k-points, spin-polarised): 19 min on 16 vCPUs (Intel Xeon).", "r²SCAN+rVV10 single point (24 atoms, 60 k-points, spin-polarised): 10 min on 16 vCPUs (Intel Xeon).", "Together these used 7.9 vCPU-hours."]}}